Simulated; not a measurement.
{"step": "CoCl2* + SiI3* → CoCl* + SiClI3*", "face": "CoSi₂(111)", "about": "Part of a network of reactions for the thermal atomic layer deposition of CoSi2 on itself. The slab was cut from the crystal at rev-vdW-DF2's lattice (a = 5.349 Å), and is 10.7 Å thick, with its lowest 50% of atoms held and Si outermost. In rev-vdW-DF2 it had the lowest surface energy of 18 endings of 9 low-index faces that aren't polar, each in its smallest cell, at chemical potentials midway between those of the film's equilibria with its two neighbouring solids. In rev-vdW-DF2's tests of this slab with Cl, CO and an adatom, a finer k-mesh than the energies' moved an energy of adsorption by up to 0.02 eV (1.6%), a wider cell (where the site was the same) by 0.01 eV (1.2%), and more held layers by 0.09 eV (7.5%), where the percentages are of those energies' mean size.", "method": "Plane-wave PAW DFT in our DFT code. rev-vdW-DF2 made the structures and vibrations, from starts that learned potentials proposed, and r²SCAN+rVV10, optB88-vdW and RPBE are single points on those structures. optB88-vdW is close kin to rev-vdW-DF2, so their agreement shows little, and RPBE has no dispersion, so it binds large fragments too weakly. A star marks what is adsorbed. Each fragment is alone in its cell on a clean face, where a film that grows is crowded and rough. Energies are electronic, with no zero-point energy unless they say so. The slab is Co36Si72, with its lowest 54 atoms held, in a cell of 1.12 nm² by 30 Å, with a dipole correction. Its k-mesh is 2×2 shifted for structures and 3×3 shifted for energies, which are extrapolated from a Gaussian smearing of 0.2 eV. Each energy had a search for lower electronic states. rev-vdW-DF2's also tested for a magnet, and the other methods have spin only where it found one. Wavenumbers are with the slab held still, so by the reduced mass the stretch of a bond to one of its atoms is too low, by up to about half where that atom is much the lighter. Reactants and products are each at their lowest found, and apart, from runs that aren't among those timed here. For a metal complex that any cycle doses, a whole silane, H2, O2, O3 and N2O, that is only among the forms in which it lands from the gas. Atoms count as bonded within 1.22 times the sum of their covalent radii plus 0.1 Å, and hollows of different stacking aren't told apart.", "search": "The learned potential PET-MAD began 18 scans and 40 guesses with the bonds half made, and refined the lowest, which it also tried at 24 other places. Another learned potential climbed from 32 copies of the lowest tops. DFT tried 2 of the lowest paths, and a lower one may exist. Moves between sites and conformers are taken to be faster than the step. One calculator jumped between all these structures, which is the likely cause of any warning on its trajectory's energy.", "known_errors": ["Against 15 barriers of small molecules on Ru, Rh, Ir and NiAl, derived from measurements (three are those of functionals that match molecular beams, one of them RPBE), the mean absolute error was 0.41 eV (46% of the mean size) in rev-vdW-DF2, 0.50 (55%) in r²SCAN+rVV10, 0.35 (39%) in optB88-vdW and 0.16 (18%) in RPBE. On average rev-vdW-DF2 put the 7 from the gas 0.56 eV (77%) too low, the 5 splittings on the surface 0.29 eV (31%) too low and the 3 recombinations 0.28 eV (22%) too high. In rev-vdW-DF2, 29 differences between them of over 0.2 eV (0.87 on average) were 58% off, and 86% had the right sign. So rev-vdW-DF2 missed our pass mark (0.2 eV and 25%, with differences under 50% off and 85% right in sign). RPBE met it. Trends between faces are barely tested. No measured case had a halogen, a precursor or a large ligand, or was on Mo or a silicide.", "In all 26 whole reactions that were checked against tabulated enthalpies (of metal halides, carbonyls and RuO₄), all four methods put the way from the gaseous precursor to the film too far uphill, by a mean 1.6 to 1.9 eV a molecule (47% to 57% of the mean size). Their spread doesn't show this error, and how it's shared among the steps is unknown.", "A random 162 steps were searched again on PET-MAD alone, about three times as hard and from another seed. In rev-vdW-DF2 its top was over 0.1 eV lower (about 14% of a typical barrier) in 24, and that much higher in 11. Only 10 of the lower ones were converged saddles that lead to the products, and those were at most 0.5 eV lower.", "As a test of the program alone, VASP made r²SCAN+rVV10 single points on the same structures for 1099 steps of smaller fragments without spin. Its barriers differed from our DFT code's by a mean 0.004 eV (0.6% of their mean size), and by at most 0.03."], "outcome": "The top is a saddle that was converged on DFT's forces, with a negative curvature along its mode. DFT relaxations from its two sides gave the structures before and after it. Those could stop at 0.05 eV/Å, so either may be a shelf and no true minimum.", "top_above_the_reactants_eV": {"r²SCAN+rVV10": 1.05, "optB88-vdW": 0.82, "RPBE": 1.06}, "reaction_energy_eV": {"rev-vdW-DF2": 0.96, "r²SCAN+rVV10": 1.18, "optB88-vdW": 0.78, "RPBE": 0.57, "range": "0.61 eV, 70% of their mean size (0.40 eV without RPBE)", "signs": "agree"}, "rates": {"about": "By transition-state theory, at kT/h over the highest in free energy of the top and the two sides, with no tunnelling, diffusion or count of equivalent paths. Where two fragments meet, a constant is per site, and is to be multiplied by both coverages. The adsorbate's atoms vibrate harmonically on a rigid slab, with imaginary modes and those under 50 cm⁻¹ raised to that, which understates the entropy of what is loosely bound.", "°C": [200, 300, 400], "forward": {"rev-vdW-DF2_zero_point_change_to_the_top_eV": -0.02, "rev-vdW-DF2_prefactor_over_the_top_at_300_°C_per_s": "8.0e+12", "log10_rate_constant_per_s": {"rev-vdW-DF2": [2.6, 4.5, 5.8], "r²SCAN+rVV10": [0.3, 2.5, 4.2], "optB88-vdW": [4.3, 5.8, 6.9], "RPBE": [1.8, 3.8, 5.2], "range": [4.0, 3.3, 2.7], "range_without_RPBE": [4.0, 3.3, 2.7]}}, "backward": {"rev-vdW-DF2_zero_point_change_to_the_top_eV": -0.04, "rev-vdW-DF2_prefactor_over_the_top_at_300_°C_per_s": "8.6e+12", "log10_rate_constant_per_s": {"rev-vdW-DF2": [13.0, 13.1, 13.1], "r²SCAN+rVV10": [13.0, 13.1, 13.1], "optB88-vdW": [12.8, 12.8, 12.9], "RPBE": [8.1, 9.0, 9.6], "range": [4.9, 4.1, 3.5], "range_without_RPBE": [0.2, 0.3, 0.2]}}}, "in_rev-vdW-DF2": {"apart": {"CoCl2*": "Co to 3 Co and 4 Si; Cl to 1 Si (×2)", "SiI3*": "I to 1 Si (×3); Si to 1 Co and 3 Si", "CoCl*": "Co to 3 Co and 4 Si; Cl to 1 Si", "SiClI3*": "no bond to the slab"}, "along_the_path": {"before": {"eV_against_the_top_on_the_structures_mesh": -0.32, "parting_Co1–Cl2_Å": 2.34, "forming_Cl2–Si5_Å": 4.79, "bonded": "Co to 3 Co and 4 Si; Cl to 1 Si (×2); I to 1 Co and 1 Si; Si to 1 Si; I to 1 Si"}, "top": {"eV_against_the_top_on_the_structures_mesh": 0.0, "parting_Co1–Cl2_Å": 2.44, "forming_Cl2–Si5_Å": 2.91, "bonded": "Co to 3 Co and 4 Si; Cl to 1 Si (×2); I to 1 Co and 1 Si; Si to 1 Si"}, "after": {"eV_against_the_top_on_the_structures_mesh": -0.64, "parting_Co1–Cl2_Å": 4.64, "forming_Cl2–Si5_Å": 2.1, "bonded": "Co to 3 Co and 4 Si; Cl to 1 Si; I to 1 Co and 1 Si; Si to 1 Si; I to 1 Si"}}, "at_the_top": {"bonds_to_the_slab_Å": {"Co1–Si(s)": [2.32, 2.35, 2.35, 2.39], "Co1–Co(s)": [2.58, 2.62, 2.63], "Cl2–Si(s)": [2.3], "Cl3–Si(s)": [2.26], "I4–Co(s)": [2.69], "I4–Si(s)": [2.71], "Si5–Si(s)": [2.5]}, "own_bonds_Å": {"Co1–Cl2": 2.44, "Co1–Cl3": 2.33, "Si5–I6": 2.5, "Si5–I7": 2.51}, "bader_charge_e": -1.26, "bader_charges_e": {"Co1": 0.08, "Cl2": -0.61, "Cl3": -0.61, "I4": -0.25, "Si5": 0.82, "I6": -0.34, "I7": -0.35}, "work_function_eV": {"clean": 5.15, "with_it": 4.94}, "d_band_centre_of_the_bonded_atoms_when_clean_eV": -1.26, "largest_move_of_a_slab_atom_Å": 0.18, "wavenumbers_cm-1": "93i 15 22 33 42 45 50 60 83 90 93 102 111 153 178 182 192 228 282 319 339", "structure_Å": "Co1 0.00 0.00 0.79; Cl2 -1.53 1.16 2.29; Cl3 1.78 0.44 2.21; I4 1.77 6.10 2.11; Si5 -0.55 3.90 2.44; I6 0.67 3.26 4.53; I7 -2.77 4.76 3.24; Si(s) -0.03 -0.02 -1.56; Co(s) 1.81 -1.08 -0.69; Co(s) 0.01 2.13 -0.76; Co(s) -1.90 -1.04 -0.68; Si(s) -0.06 -2.23 0.13; Si(s) -1.96 1.14 0.03; Si(s) 1.93 1.13 0.06; Co(s) 1.83 5.46 -0.50; Si(s) 1.87 7.78 -0.02; Si(s) -0.11 4.27 0.01"}}, "notes": ["SiClI3* is taken as it lands from the gas, with no full bond from its Si to the slab. A form with one may be much lower, and may be the one in which it lands on another face.", "Past the top further bonds part, to give CoCl* + SiClI2* + I*, so the path doesn't end at the equation's products, and any backward rate follows only from detailed balance.", "In rev-vdW-DF2, r²SCAN+rVV10 the top lies below the reactants or the products, so the barrier is only the rise to the higher of those."], "run_times": ["a search for a fragment's poses with the learned potential PET-MAD (111 atoms): 1,272 s on 16 vCPUs (AMD EPYC).", "a search for a step's saddles with the learned potential PET-MAD (115 atoms): 3,280 s on 16 vCPUs (AMD EPYC).", "rev-vdW-DF2 search for a saddle and its ends in our DFT code, with the learned potential PET-MAD choosing the steps, 2 runs (115 atoms): 1,152 to 1,280 s each on 16 vCPUs (AMD EPYC, Intel Xeon).", "rev-vdW-DF2 relaxation of a slab in our DFT code (108 atoms): 32 s on 16 vCPUs (AMD EPYC).", "rev-vdW-DF2 single point on a slab in our DFT code, with a search for lower electronic states, 3 runs (108 to 115 atoms): 27 to 1,422 s each on 16 vCPUs (AMD EPYC, Intel Xeon).", "r²SCAN+rVV10 single point on a slab in our DFT code, with a search for lower electronic states, 2 runs (108 to 115 atoms): 159 to 168 s each on 16 vCPUs (AMD EPYC).", "optB88-vdW single point on a slab in our DFT code, with a search for lower electronic states, 2 runs (108 to 115 atoms): 43 to 49 s each on 16 vCPUs (AMD EPYC).", "RPBE single point on a slab in our DFT code, with a search for lower electronic states, 2 runs (108 to 115 atoms): 38 to 76 s each on 16 vCPUs (AMD EPYC, Intel Xeon).", "searches for saddles and their ends with a learned potential, and not DFT (115 atoms): 11 s on one shared H100.", "rev-vdW-DF2 force constants of an adsorbate by finite differences in our DFT code, 2 runs (115 atoms): 585 to 1,479 s each on 16 vCPUs (Intel Xeon)."]}